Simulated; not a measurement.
{"formula": "RbZn2(BO3)Cl2", "space_group": "R32", "property": "point defect", "of": {"defect": "Zn vacancy"}, "method": {"name": "DD-RSH-CAM supercell at one k-point, with the atoms held where r²SCAN left them after a search in PBEsol, and corrected for its size", "program": "VASP 6.6.1, with our DFT code for the band gap and the permittivities, and pydefect 0.10.1 for the correction"}, "notes": ["Charges from +2 to −2 were calculated, in a supercell of 54 atoms whose images lie 9.9 Å apart. There, at one mean-value k-point, away from Γ, VASP relaxed 29 defect structures with PBEsol, and then, with r²SCAN, the best at each charge that the defect held. A relaxation stops, often at its first step in the second functional, once it is predicted to gain under 4 meV more in the first or 8 meV in the second, and that gain is counted. One that runs out of steps may have up to 50 meV left. The size correction (after Kumagai and Oba) uses a static permittivity of 4.5 to 5.2 by axis.", "At a charge of 0 or above, the vacancy's holes can bond the anions around it in many ways. So further starting structures brought those anions together, or moved one towards the empty site. The most promising new structures, if any, were also relaxed in r²SCAN, and count where it finds them clearly lower. A still lower one isn't ruled out.", "Only the nearest neighbours are listed, so longer bonds may be left out.", "In our tests on nine oxides of Zn, Cd or main-group metals, DD-RSH-CAM's gap was always wider than the measured one, by 0.7 eV on average. So this gap may be too wide, and levels may lie nearer one edge or both than is given.", "The remaining notes are on the crystal's structure and ground state.", "The gap in r²SCAN is typically 20 to 30% too narrow, by our tests."], "caution": "Some of these results are doubtful; see the notes after them.", "structure": {"cell": {"a": 4.972, "c": 27.379}, "sites": [["Rb", "3a", 0, 0, 0], ["Zn", "6c", 0, 0, 0.1926], ["B", "3b", 0, 0, 0.5], ["O", "9e", 0.7236, 0, 0.5], ["Cl", "6c", 0, 0, 0.275]], "relaxed_in": "r²SCAN", "starting_structure": "a calculated one from the Open Quantum Materials Database"}, "values": {"host_band_gap_eV": 8.71, "stable_charges": null, "transition_levels": [{"charges": "+2/0", "above_valence_band_eV": null, "below_conduction_band_eV": null}, {"charges": "0/-2", "above_valence_band_eV": 4.4, "below_conduction_band_eV": 4.32}]}, "ground_state": {"method": "r²SCAN", "program": "our DFT code", "energy_above_hull_meV_per_atom": 0, "magnetic_order": "none"}, "notes_on_the_results": {"notes": ["VASP then ran DD-RSH-CAM on five of the defect's structures and on the perfect cell, with the atoms held. Those are the states that were stable in r²SCAN or might become so, and the hybrid hasn't tested any other charge. The valence-band top is the perfect cell's highest level, moved by r²SCAN's step from its k-point to the true top, and the gap of 8.7 eV is DD-RSH-CAM's by our DFT code. DD-RSH-CAM's share of exact exchange falls from 100% at short range to 42% at long range, which is the inverse of the crystal's electronic permittivity, and is half way between at 0.4 Å.", "As the Fermi level rises through the gap, the defect's charge seems to go from +2 to 0, then −2. (+2/0) isn't settled: at a charge of +1, its electron might trap itself in so polar a crystal, and no distortion that would trap it was calculated. Whatever that state's energy, the charges +2 and 0 cross 2.29 eV above the valence-band top and 6.43 eV below the conduction-band bottom. The charge of 0 may not be stable at all, since the state at a charge of +1 may lie lower. (0/−2) lies 4.40 eV above the valence-band top and 4.32 eV below the conduction-band bottom. It takes more than one electron at once (negative U), and there the charge −1 lies 0.35 eV higher.", "Counting from the valence-band top, the study from r²SCAN's energies, in HSE06's gap of 5.6 eV, has (+2/0) unsettled at 0.27 eV; (0/−1) unsettled at 1.49 eV; (−1/−2) at 2.76 eV. That puts (−1/−2) 2.85 eV below HSE06's conduction-band bottom. That study's energy at a charge of −1 isn't plain r²SCAN's, whose self-interaction tends to spread a carrier. The trapped hole's energy is taken from its orbital, as calculated in the same structure without that carrier.", "At a charge of −2, one Rb atom nearby moves 1.6 Å towards the site, and then has 3 O at 2.95 to 3.01 Å, 3 Cl at 3.31 Å and 3 Zn at 3.59 Å. At a charge of 0, one Cl atom nearby moves 1.4 Å towards the site, and then has 1 O at 1.69 Å. At a charge of +2, one Cl atom nearby moves 2.1 Å, into the empty site, and then has 2 O at 1.62 Å.", "At a charge of +2, DD-RSH-CAM leaves a force of 2.5 eV/Å, net of any in the perfect cell, on an atom, so that state might gain up to some tenths of an eV by relaxing. With self-interaction taken out, the study in r²SCAN traps a hole 2.76 eV from the valence-band top, at a charge of −1. Methods can differ by half an eV or more on such a carrier, even on one structure."], "on_the_method": {"known_error": "This sort of defect wasn't checked systematically, but donors' levels deeper than 0.1 eV were 0.4 eV from measured ones on average, and anion vacancies' 0.2 eV."}}, "run_times": {"this_property": ["Our DFT code, r²SCAN DFPT permittivity and Born charges with their ground state (9 atoms, 49 k-points, further k-points of its own for the field's response): 37 s on 4 vCPUs (AMD EPYC).", "Our DFT code, RPA@r²SCAN dielectric matrix at one q-point with its ground state (9 atoms, 4 k-points, 815 empty bands, 150 eV screening cutoff): 6 s on 16 vCPUs (AMD EPYC).", "Our DFT code, DD-RSH-CAM single point (9 atoms, 32 k-points): 11 s on 16 vCPUs (AMD EPYC).", "Our DFT code, DD-RSH-CAM's screened stand-in single point with band energies (9 atoms, 32 k-points, bands at 1 k-point): 35 s on 16 vCPUs (Intel Xeon).", "Our DFT code, r²SCAN single point (9 atoms, 49 k-points): 8 s on 4 vCPUs (AMD EPYC).", "Our DFT code, HSE06 single point with band energies (9 atoms, 32 k-points, bands at 1 k-point): 23 s on 16 vCPUs (AMD EPYC).", "Our DFT code, r²SCAN single point with band energies (9 atoms, 108 k-points, bands at 4 k-points): 10 s on 4 vCPUs (AMD EPYC).", "Our DFT code, r²SCAN DFPT Γ-point phonons, permittivity and Born charges with their ground state (9 atoms, 49 k-points, further k-points of its own for the field's response): 23 s on 16 vCPUs (AMD EPYC).", "pydefect, finite-size charge corrections, 36 runs: 2 to 4 s each on 4 vCPUs, summing to 83 s.", "Its runs, timed or not, include those on the perfect crystal, and the semilocal search for the defect's structures."]}}